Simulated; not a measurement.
{"formula": "LaCuS2", "space_group": "P2_1/c", "property": "point defect", "of": {"defect": "Zr on La's site"}, "method": {"name": "DD-RSH-CAM supercell at one k-point, with the atoms held where r²SCAN left them after a search in PBEsol, and corrected for its size, with a higher spin's energy counted from its closed shell's by a second code", "program": "VASP 6.6.1, with our DFT code for the band gap and the permittivities, our DFT code for the step to the valence-band top, our DFT code for the energy of a higher spin against its closed shell, and pydefect 0.10.1 for the correction", "known_error": "Seventeen donors' levels were 0.19 eV from measured ones on average, but the six deeper than 0.1 eV were 0.4 off and the worst 1.7. Any check of this hybrid's levels against measurement, here or in the notes, used r²SCAN's step from the supercell's highest filled level to the valence-band top. None was repeated with the hybrid's own step, which is used here. That step is calculated in our DFT code, and is taken to be the same in VASP. None of those checks against measurement had a state whose energy was counted from its closed shell's by a second code, as one is here."}, "notes": ["Charges from +1 to −3 were calculated, in a supercell of 48 atoms whose images lie 9.9 Å apart. There, at one mean-value k-point, away from Γ, VASP relaxed 20 defect structures with PBEsol, and then, with r²SCAN, the best at each charge that the defect held. A relaxation stops, often at its first step in the second functional, once it is predicted to gain under 4 meV more in the first or 8 meV in the second, and that gain is counted. One that runs out of steps may have up to 50 meV left. The size correction (after Kumagai and Oba) uses a static permittivity of 16.2 to 20.0 by axis.", "The remaining notes are on the crystal's structure and ground state.", "A real form can lie above another if it is made at high pressure or temperature. DFT can also misrank two forms, as r²SCAN puts rutile above anatase, and hcp Co above bcc.", "r²SCAN puts Cu's and Ag's filled d levels too high, so such a compound's gap is typically 0.6 to 1.1 eV too narrow, and can close."], "caution": "Some of these results are doubtful; see the notes after them.", "structure": {"cell": {"a": 6.618, "b": 7.311, "c": 6.929, "beta": 98.05}, "sites": [["La", "4e", 0.1898, 0.0534, 0.301], ["Cu", "4e", 0.4258, 0.6608, 0.4496], ["S", "4e", 0.092, 0.7261, 0.4984], ["S", "4e", 0.4156, 0.1173, 0.725]], "relaxed_in": "r²SCAN", "starting_structure": "a measured one from the Crystallography Open Database"}, "values": {"host_band_gap_eV": 2.46, "stable_charges": [1, 0, -1], "further_charges_may_be_stable": true, "transition_levels": [{"charges": "+1/0", "above_valence_band_eV": 1.85, "below_conduction_band_eV": 0.61}, {"charges": "0/-1", "above_valence_band_eV": 2.35, "below_conduction_band_eV": 0.11}]}, "ground_state": {"method": "r²SCAN", "program": "our DFT code", "energy_above_hull_meV_per_atom": 12, "magnetic_order": "none"}, "notes_on_the_results": {"notes": ["VASP then ran DD-RSH-CAM on six of the defect's structures and on the perfect cell, with the atoms held. Those are the states that were stable in r²SCAN or might become so, and the hybrid hasn't tested any other charge. The valence-band top is the perfect cell's highest level, moved by DD-RSH-CAM's own step from its k-point to the true top, and the gap of 2.5 eV is DD-RSH-CAM's by our DFT code. The step from the perfect cell's highest filled level to the valence-band top is 0.36 eV, by two DD-RSH-CAM runs in our DFT code on r²SCAN's structures: the perfect supercell at its one k-point, and the crystal's own cell on a k-mesh. Having only one k-point shifts that level, usually downwards through the exact exchange, and counting the step from it cancels that error. DD-RSH-CAM's share of exact exchange falls from 100% at short range to 12% at long range, which is the inverse of the crystal's electronic permittivity, and is half way between at 0.4 Å. In our tests DD-RSH-CAM gives Cu₂O its measured gap, but makes those of CuCl, CuBr and CuI 0.5 to 0.8 eV too wide.", "As the Fermi level rises through the gap, the defect's charge goes from +1 to 0, then −1. (+1/0) lies 1.85 eV above the valence-band top and 0.61 eV below the conduction-band bottom. (0/−1) lies 2.35 eV above the valence-band top and 0.11 eV below the conduction-band bottom.", "Counting from the valence-band top, the study from r²SCAN's energies, in HSE06's gap of 2.2 eV, has (+1/0) at 1.66 eV. That puts (+1/0) 0.53 eV below HSE06's conduction-band bottom. That study's energy at a charge of 0 isn't plain r²SCAN's, whose self-interaction tends to spread a carrier. The trapped electron's energy is taken from its orbital, as calculated in the same structure without that carrier.", "At a charge of +1, it has 6 S at 2.62 to 2.80 Å and 3 Cu at 3.24 to 3.29 Å, where La had 7 S at 2.87 to 3.14 Å and 3 Cu at 3.36 to 3.45 Å (of which 1 S is now 3.36 Å away). At a charge of 0, with one unpaired electron and 81% of the atoms' spin on one Zr, it has 7 S at 2.65 to 3.32 Å and 3 Cu at 3.27 to 3.31 Å, where La had 7 S at 2.87 to 3.14 Å and 3 Cu at 3.36 to 3.45 Å. At a charge of −1, with two unpaired electrons and 56% of the atoms' spin on one Zr, it has 7 S at 2.72 to 3.21 Å and 3 Cu at 3.25 to 3.30 Å, where La had 7 S at 2.87 to 3.14 Å and 3 Cu at 3.36 to 3.45 Å.", "Where a closed shell's last filled and first empty orbitals lay close in energy and were at least partly localised, our DFT code relaxed it in r²SCAN both without spin and as a triplet. For the charge of −1, where they lay 0.50 eV apart, the triplet was then relaxed in VASP too, and there it lies 0.02 eV lower than the closed shell, and so takes its place. So the spin at −1 is unsure in r²SCAN. For the charge of −3, where they lay 0.56 eV apart, the triplet lies 0.14 eV higher than the closed shell. So the spin at −3 is unsure in r²SCAN. Our DFT code then ran DD-RSH-CAM on both spins, each held at its own structure in r²SCAN. The higher spin's energy is VASP's for the closed shell plus our DFT code's difference, and its atoms' spins are our DFT code's, by Hirshfeld's partition. In DD-RSH-CAM the triplet at −1 is 0.33 eV lower than the closed shell, and takes its place. In DD-RSH-CAM the triplet at −3 is 0.11 eV lower than the closed shell, and takes its place. That is too near for DD-RSH-CAM to settle the spin. At the closed shell's structure instead, the triplet lies 0.21 eV higher than the closed shell. No state with opposed spins and no net moment was sought.", "With self-interaction taken out, the study in r²SCAN traps an electron 0.53 eV from the conduction-band bottom, at a charge of 0. Methods can differ by half an eV or more on such a carrier, even on one structure.", "Where Zr has a partly filled d or f shell, its levels are less sure, since its structures and spins are r²SCAN's, and a hybrid too can misplace such a shell. Much of the conduction-band bottom lies on La, whose 4f levels r²SCAN misplaces, so the defect's levels are less sure than usual.", "Each charge's spin was chosen in PBEsol, unless a triplet was run as above, and at a k-point that splits degenerate levels, so a higher one may be the true one. Places off the site weren't searched at a charge of +1, and so small an ion may lie lower at one. Only the nearest neighbours are listed, so longer bonds may be left out.", "No starting structure put a second electron into the first one's distortion, so a state with two may lie lower than any here, which would deepen its level or add one.", "The level (0/−1) lies so near the conduction-band bottom that the charge −1 may not be stable.", "The remaining notes are on the crystal's structure and ground state.", "The crystal lies 12 meV per atom above another structure of this formula, one from our own calculations in space group Pnma."]}, "run_times": {"this_property": ["Our DFT code, r²SCAN DFPT permittivity and Born charges with their ground state (16 atoms, 48 k-points, 5×5×5 k-mesh for the density and further k-points of its own for the field's response): 87 s on 16 vCPUs (AMD EPYC).", "Our DFT code, RPA@r²SCAN dielectric matrix at one q-point with its ground state (16 atoms, 2 k-points, 1,385 empty bands, 150 eV screening cutoff): 40 s on 16 vCPUs (AMD EPYC).", "Our DFT code, DD-RSH-CAM single point (16 atoms, 36 k-points): 2.4 min on 16 vCPUs (AMD EPYC).", "Our DFT code, r²SCAN single point (16 atoms, 36 k-points): 17 s on 4 vCPUs (AMD EPYC).", "Our DFT code, HSE06 single point (16 atoms, 36 k-points): 2.6 min on 16 vCPUs (AMD EPYC).", "Our DFT code, r²SCAN single point with band energies (16 atoms, 60 k-points, bands at 4 k-points): 18 s on 4 vCPUs (AMD EPYC).", "Our DFT code, r²SCAN DFPT Γ-point phonons, permittivity and Born charges with their ground state (16 atoms, 48 k-points, 5×5×5 k-mesh for the density and further k-points of its own for the field's response): 2.1 min on 16 vCPUs (AMD EPYC).", "pydefect, finite-size charge corrections, 39 runs: 2 to 3 s each on 4 vCPUs, summing to 86 s.", "Our DFT code, r²SCAN relaxation of a supercell's atoms, to compare its spins, 4 runs (48 atoms, 1 k-point): from 36 s (2 steps) to 4.1 min (spin-polarised, 6 steps) on 4 vCPUs (Intel Xeon), summing to 8.1 min.", "Our DFT code, DD-RSH-CAM single point of a supercell, to compare its spins, 5 runs (48 atoms, 1 k-point): from 3.3 min to 8.6 min (both of those: spin-polarised) on 4 vCPUs (Intel Xeon), summing to 25 min.", "Our DFT code, DD-RSH-CAM single point of the perfect supercell for the step to the valence-band top (48 atoms, 1 k-point): 58 s on 16 vCPUs (Intel Xeon).", "Our DFT code, DD-RSH-CAM single point with band edges for the step to the valence-band top (16 atoms, 64 k-points): 1.9 min on 16 vCPUs (Intel Xeon).", "Its runs, timed or not, include those on the perfect crystal, and the semilocal search for the defect's structures."]}}